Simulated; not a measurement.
{"material": "amorphous Sc₀.₉B₀.₁O₁.₅ on 4H-SiC", "family": "amorphous insulators on GaN and silicon carbide", "design": {"channel": "4H-SiC", "host": "Sc", "guest": "B", "share": 0.1, "nitrogen": 0}, "what": "one periodic stack of amorphous Sc₀.₉B₀.₁O₁.₅ and 4H-SiC(0001), with two interfaces", "formula": "Sc36B4C120H24O72Si120", "method": "Quenched from the melt with the learned potential PET-MAD, and partly relaxed in r²SCAN with the channel's inner planes held. The barriers use this stack's line-up, HSE06 edges for the channel, and dielectric-dependent PBE0 edges for the vibrating glass. The channel is two mirrored halves, whose backs are capped with hydrogen and face each other across a gap.", "check_against_measurements": {"summary": "Barriers for holes were compared with 18 photoemission values from three groups, mostly of simple oxides on GaN. A change of insulator within one group's values was 0.63 eV off, against 1.03 eV for predicting no change, but among the metal oxides alone it was hardly better than predicting no change. Barriers for electrons failed the same check (1.6 eV off, no better than no change), and oxynitrides, the interface's own dipole and the other properties are unchecked.", "properties": {"barrier for holes": {"bar": "missed, with an error in a change of 0.63 eV, where 0.5 was allowed and predicting no change gives 1.03", "least_change_taken_as_resolved": "0.65 eV"}}, "failed": {"barrier for electrons": "an error in a change of 1.63 eV, against a bar of 0.50 and 1.60 for predicting no change"}}, "known_limit": "Against 12 measured cases on GaN and SiC, ten of this method's conduction edges were within about 0.8 eV, as often high as low. MgO's was about 3 eV too low, and that of an oxide of Al and Ti 1.5 eV too high. So a change in the barrier for electrons between insulators was no better than predicting none.", "caveats": ["By our own rule, a cell is partly crystallised if its cations' strongest Bragg peak is over half a perfect crystal's. Glassy ones have 0.15 to 0.4 of it, and some lie between.", "The hybrid's gaps of these glasses can miss those of real films by about 2 eV either way. Silica's is 9.9 eV against a measured 8.9 (Afanas'ev and Stesmans, 2000), and MgO's barriers on GaN are 2.3 eV for holes and 0.1 for electrons, against a measured 1.2 and 2.8 (Supardan and colleagues, 2019)."], "quench_ps": 13.8, "partly_crystallised": false, "strongest_bragg_peak_of_the_cations": 0.267, "barriers_ev": {"electrons": 0.724, "holes": 2.188}, "r2scan_gap_at_one_k_point_ev": 2.504, "largest_force_left_ev_angstrom": 0.078, "structure_from_learned_potential": {"lattice_angstrom": [[9.228, 5.328, 0.0], [-9.228, 5.328, 0.0], [0.0, 0.0, 43.495]], "sites_fractional": [["Si", 0.9999, 0.504, 0.6303], ["Si", 0.1662, 0.8335, 0.6313], ["Si", 0.0048, 0.0037, 0.6304], ["Si", 0.1681, 0.3378, 0.6299], ["Si", 0.3323, 0.6717, 0.631], ["Si", 0.3279, 0.1646, 0.6282], ["Si", 0.4998, 0.5019, 0.631], ["Si", 0.666, 0.835, 0.6318], ["Si", 0.4998, 0.0038, 0.6321], ["Si", 0.6657, 0.3346, 0.6313], ["Si", 0.8301, 0.6694, 0.6315], ["Si", 0.8306, 0.1681, 0.631], ["C", 0.1657, 0.668, 0.6156], ["C", 0.3321, 0.0002, 0.6159], ["C", 0.166, 0.1705, 0.6147], ["C", 0.3347, 0.5042, 0.6162], ["C", 0.5001, 0.837, 0.6168], ["C", 0.4983, 0.3334, 0.6167], ["C", 0.6647, 0.6676, 0.6161], ["C", 0.8351, 0.0025, 0.6173], ["C", 0.6661, 0.1693, 0.6161], ["C", 0.8317, 0.5021, 0.6167], ["C", 0.999, 0.8341, 0.6165], ["C", 0.9991, 0.3353, 0.6165], ["Si", 0.1665, 0.6669, 0.5724], ["Si", 0.3332, 0.9996, 0.5724], ["Si", 0.1662, 0.1673, 0.5717], ["Si", 0.3339, 0.5012, 0.5725], ["Si", 0.5, 0.834, 0.573], ["Si", 0.5, 0.3334, 0.5725], ["Si", 0.6662, 0.6668, 0.5726], ["Si", 0.8336, 0.0003, 0.573], ["Si", 0.6665, 0.1671, 0.5726], ["Si", 0.833, 0.5003, 0.5727], ["Si", 0.9995, 0.8331, 0.5727], ["Si", 0.9996, 0.3336, 0.5726], ["C", 0.1667, 0.5, 0.5578], ["C", 0.3333, 0.8333, 0.5578], ["C", 0.1667, 1.0, 0.5578], ["C", 0.3333, 0.3333, 0.5578], ["C", 0.5, 0.6667, 0.5578], ["C", 0.5, 0.1667, 0.5578], ["C", 0.6667, 0.5, 0.5578], ["C", 0.8333, 0.8333, 0.5578], ["C", 0.6667, 1.0, 0.5578], ["C", 0.8333, 0.3333, 0.5578], ["C", 0.0, 0.6667, 0.5578], ["C", 0.0, 0.1667, 0.5578], ["Si", 0.1667, 0.5, 0.5143], ["Si", 0.3333, 0.8333, 0.5143], ["Si", 0.1667, 1.0, 0.5143], ["Si", 0.3333, 0.3333, 0.5143], ["Si", 0.5, 0.6667, 0.5143], ["Si", 0.5, 0.1667, 0.5143], ["Si", 0.6667, 0.5, 0.5143], ["Si", 0.8333, 0.8333, 0.5143], ["Si", 0.6667, 1.0, 0.5143], ["Si", 0.8333, 0.3333, 0.5143], ["Si", 0.0, 0.6667, 0.5143], ["Si", 0.0, 0.1667, 0.5143], ["C", 0.1667, 0.6667, 0.4998], ["C", 0.3333, 0.0, 0.4998], ["C", 0.1667, 0.1667, 0.4998], ["C", 0.3333, 0.5, 0.4998], ["C", 0.5, 0.8333, 0.4998], ["C", 0.5, 0.3333, 0.4998], ["C", 0.6667, 0.6667, 0.4998], ["C", 0.8333, 0.0, 0.4998], ["C", 0.6667, 0.1667, 0.4998], ["C", 0.8333, 0.5, 0.4998], ["C", 0.0, 0.8333, 0.4998], ["C", 0.0, 0.3333, 0.4998], ["Si", 0.1667, 0.6667, 0.4564], ["Si", 0.3333, 0.0, 0.4564], ["Si", 0.1667, 0.1667, 0.4564], ["Si", 0.3333, 0.5, 0.4564], ["Si", 0.5, 0.8333, 0.4564], ["Si", 0.5, 0.3333, 0.4564], ["Si", 0.6667, 0.6667, 0.4564], ["Si", 0.8333, 0.0, 0.4564], ["Si", 0.6667, 0.1667, 0.4564], ["Si", 0.8333, 0.5, 0.4564], ["Si", 0.0, 0.8333, 0.4564], ["Si", 0.0, 0.3333, 0.4564], ["C", 1.0, 0.5, 0.442], ["C", 0.1667, 0.8333, 0.442], ["C", 0.0, 0.0, 0.442], ["C", 0.1667, 0.3333, 0.442], ["C", 0.3333, 0.6667, 0.442], ["C", 0.3333, 0.1667, 0.442], ["C", 0.5, 0.5, 0.442], ["C", 0.6667, 0.8333, 0.442], ["C", 0.5, 1.0, 0.442], ["C", 0.6667, 0.3333, 0.442], ["C", 0.8333, 0.6667, 0.442], ["C", 0.8333, 0.1667, 0.442], ["Si", 1.0, 0.5, 0.3985], ["Si", 0.1667, 0.8333, 0.3985], ["Si", 0.0, 0.0, 0.3985], ["Si", 0.1667, 0.3333, 0.3985], ["Si", 0.3333, 0.6667, 0.3985], ["Si", 0.3333, 0.1667, 0.3985], ["Si", 0.5, 0.5, 0.3985], ["Si", 0.6667, 0.8333, 0.3985], ["Si", 0.5, 1.0, 0.3985], ["Si", 0.6667, 0.3333, 0.3985], ["Si", 0.8333, 0.6667, 0.3985], ["Si", 0.8333, 0.1667, 0.3985], ["C", 0.1667, 0.6667, 0.384], ["C", 0.3333, 0.0, 0.384], ["C", 0.1667, 0.1667, 0.384], ["C", 0.3333, 0.5, 0.384], ["C", 0.5, 0.8333, 0.384], ["C", 0.5, 0.3333, 0.384], ["C", 0.6667, 0.6667, 0.384], ["C", 0.8333, 0.0, 0.384], ["C", 0.6667, 0.1667, 0.384], ["C", 0.8333, 0.5, 0.384], ["C", 0.0, 0.8333, 0.384], ["C", 0.0, 0.3333, 0.384], ["H", 0.1667, 0.6667, 0.3594], ["H", 0.3333, 0.0, 0.3594], ["H", 0.1667, 0.1667, 0.3594], ["H", 0.3333, 0.5, 0.3594], ["H", 0.5, 0.8333, 0.3594], ["H", 0.5, 0.3333, 0.3594], ["H", 0.6667, 0.6667, 0.3594], ["H", 0.8333, 0.0, 0.3594], ["H", 0.6667, 0.1667, 0.3594], ["H", 0.8333, 0.5, 0.3594], ["H", 0.0, 0.8333, 0.3594], ["H", 0.0, 0.3333, 0.3594], ["Si", 0.0025, 0.5022, 0.0004], ["Si", 0.1659, 0.8328, 0.999], ["Si", 0.0064, 0.004, 0.999], ["Si", 0.1708, 0.3325, 0.9997], ["Si", 0.331, 0.667, 0.0001], ["Si", 0.341, 0.1707, 0.9999], ["Si", 0.507, 0.5016, 0.9989], ["Si", 0.6652, 0.8323, 0.0003], ["Si", 0.5042, 0.0009, 0.9996], ["Si", 0.6696, 0.3319, 0.9986], ["Si", 0.836, 0.6731, 0.9989], ["Si", 0.8353, 0.1683, 0.0011], ["C", 0.1668, 0.6682, 0.0149], ["C", 0.3354, 0.0003, 0.0129], ["C", 0.1718, 0.1682, 0.0143], ["C", 0.337, 0.501, 0.0129], ["C", 0.4993, 0.833, 0.0147], ["C", 0.5053, 0.3354, 0.0143], ["C", 0.6689, 0.6681, 0.0146], ["C", 0.8361, 0.0002, 0.0134], ["C", 0.6684, 0.1674, 0.0149], ["C", 0.8343, 0.5025, 0.0128], ["C", 0.0025, 0.8365, 0.0142], ["C", 0.0043, 0.3351, 0.0144], ["Si", 0.1666, 0.6672, 0.058], ["Si", 0.3335, 0.9999, 0.0573], ["Si", 0.1675, 0.1668, 0.0578], ["Si", 0.3341, 0.5001, 0.0573], ["Si", 0.4997, 0.8333, 0.0579], ["Si", 0.5011, 0.3338, 0.0577], ["Si", 0.667, 0.6667, 0.0578], ["Si", 0.8339, 0.9997, 0.0575], ["Si", 0.6666, 0.1669, 0.058], ["Si", 0.8331, 0.5005, 0.0572], ["Si", 0.0003, 0.8339, 0.0576], ["Si", 0.001, 0.3338, 0.0579], ["C", 0.1667, 0.5, 0.0722], ["C", 0.3333, 0.8333, 0.0722], ["C", 0.1667, 1.0, 0.0722], ["C", 0.3333, 0.3333, 0.0722], ["C", 0.5, 0.6667, 0.0722], ["C", 0.5, 0.1667, 0.0722], ["C", 0.6667, 0.5, 0.0722], ["C", 0.8333, 0.8333, 0.0722], ["C", 0.6667, 1.0, 0.0722], ["C", 0.8333, 0.3333, 0.0722], ["C", 0.0, 0.6667, 0.0722], ["C", 0.0, 0.1667, 0.0722], ["Si", 0.1667, 0.5, 0.1158], ["Si", 0.3333, 0.8333, 0.1158], ["Si", 0.1667, 1.0, 0.1158], ["Si", 0.3333, 0.3333, 0.1158], ["Si", 0.5, 0.6667, 0.1158], ["Si", 0.5, 0.1667, 0.1158], ["Si", 0.6667, 0.5, 0.1158], ["Si", 0.8333, 0.8333, 0.1158], ["Si", 0.6667, 1.0, 0.1158], ["Si", 0.8333, 0.3333, 0.1158], ["Si", 0.0, 0.6667, 0.1158], ["Si", 0.0, 0.1667, 0.1158], ["C", 0.1667, 0.6667, 0.1303], ["C", 0.3333, 0.0, 0.1303], ["C", 0.1667, 0.1667, 0.1303], ["C", 0.3333, 0.5, 0.1303], ["C", 0.5, 0.8333, 0.1303], ["C", 0.5, 0.3333, 0.1303], ["C", 0.6667, 0.6667, 0.1303], ["C", 0.8333, 0.0, 0.1303], ["C", 0.6667, 0.1667, 0.1303], ["C", 0.8333, 0.5, 0.1303], ["C", 0.0, 0.8333, 0.1303], ["C", 0.0, 0.3333, 0.1303], ["Si", 0.1667, 0.6667, 0.1737], ["Si", 0.3333, 0.0, 0.1737], ["Si", 0.1667, 0.1667, 0.1737], ["Si", 0.3333, 0.5, 0.1737], ["Si", 0.5, 0.8333, 0.1737], ["Si", 0.5, 0.3333, 0.1737], ["Si", 0.6667, 0.6667, 0.1737], ["Si", 0.8333, 0.0, 0.1737], ["Si", 0.6667, 0.1667, 0.1737], ["Si", 0.8333, 0.5, 0.1737], ["Si", 0.0, 0.8333, 0.1737], ["Si", 0.0, 0.3333, 0.1737], ["C", 1.0, 0.5, 0.188], ["C", 0.1667, 0.8333, 0.188], ["C", 0.0, 0.0, 0.188], ["C", 0.1667, 0.3333, 0.188], ["C", 0.3333, 0.6667, 0.188], ["C", 0.3333, 0.1667, 0.188], ["C", 0.5, 0.5, 0.188], ["C", 0.6667, 0.8333, 0.188], ["C", 0.5, 1.0, 0.188], ["C", 0.6667, 0.3333, 0.188], ["C", 0.8333, 0.6667, 0.188], ["C", 0.8333, 0.1667, 0.188], ["Si", 1.0, 0.5, 0.2316], ["Si", 0.1667, 0.8333, 0.2316], ["Si", 0.0, 0.0, 0.2316], ["Si", 0.1667, 0.3333, 0.2316], ["Si", 0.3333, 0.6667, 0.2316], ["Si", 0.3333, 0.1667, 0.2316], ["Si", 0.5, 0.5, 0.2316], ["Si", 0.6667, 0.8333, 0.2316], ["Si", 0.5, 1.0, 0.2316], ["Si", 0.6667, 0.3333, 0.2316], ["Si", 0.8333, 0.6667, 0.2316], ["Si", 0.8333, 0.1667, 0.2316], ["C", 0.1667, 0.6667, 0.2461], ["C", 0.3333, 0.0, 0.2461], ["C", 0.1667, 0.1667, 0.2461], ["C", 0.3333, 0.5, 0.2461], ["C", 0.5, 0.8333, 0.2461], ["C", 0.5, 0.3333, 0.2461], ["C", 0.6667, 0.6667, 0.2461], ["C", 0.8333, 0.0, 0.2461], ["C", 0.6667, 0.1667, 0.2461], ["C", 0.8333, 0.5, 0.2461], ["C", 0.0, 0.8333, 0.2461], ["C", 0.0, 0.3333, 0.2461], ["H", 0.1667, 0.6667, 0.2707], ["H", 0.3333, 0.0, 0.2707], ["H", 0.1667, 0.1667, 0.2707], ["H", 0.3333, 0.5, 0.2707], ["H", 0.5, 0.8333, 0.2707], ["H", 0.5, 0.3333, 0.2707], ["H", 0.6667, 0.6667, 0.2707], ["H", 0.8333, 0.0, 0.2707], ["H", 0.6667, 0.1667, 0.2707], ["H", 0.8333, 0.5, 0.2707], ["H", 0.0, 0.8333, 0.2707], ["H", 0.0, 0.3333, 0.2707], ["O", 0.8736, 0.2188, 0.9052], ["Sc", 0.0027, 0.8495, 0.9321], ["Sc", 0.4866, 0.8408, 0.8696], ["O", 0.5082, 0.0189, 0.6691], ["Sc", 0.5356, 0.3509, 0.9307], ["O", 0.008, 0.214, 0.7305], ["O", 0.5271, 0.5025, 0.9614], ["Sc", 0.0469, 0.929, 0.8127], ["O", 0.6708, 0.8321, 0.6686], ["O", 0.06, 0.0841, 0.7827], ["O", 0.8463, 0.5277, 0.7856], ["O", 0.8296, 0.8491, 0.7352], ["B", 0.182, 0.7447, 0.7675], ["Sc", 0.8409, 0.5196, 0.6973], ["Sc", 0.8327, 0.647, 0.8742], ["O", 0.3063, 0.8132, 0.8422], ["O", 0.8817, 0.1893, 0.8463], ["Sc", 0.7014, 0.1087, 0.8158], ["O", 0.2744, 0.0101, 0.8328], ["O", 0.9982, 0.5063, 0.6688], ["O", 0.0983, 0.4835, 0.905], ["O", 0.8376, 0.1791, 0.9637], ["Sc", 0.4965, 0.8608, 0.7624], ["Sc", 0.1539, 0.6621, 0.9308], ["O", 0.0575, 0.0763, 0.8458], ["O", 0.8406, 0.4742, 0.8527], ["O", 0.8432, 0.7934, 0.798], ["Sc", 0.0568, 0.2319, 0.8159], ["O", 0.6601, 0.3376, 0.6698], ["O", 0.2851, 0.3652, 0.8417], ["O", 0.1011, 0.8009, 0.7811], ["Sc", 0.6798, 0.144, 0.9315], ["O", 0.4339, 0.9535, 0.7985], ["O", 0.155, 0.614, 0.7817], ["O", 0.4677, 0.6717, 0.787], ["Sc", 0.3416, 0.5248, 0.6954], ["O", 0.5526, 0.4295, 0.7836], ["O", 0.3493, 0.316, 0.9027], ["O", 0.6853, 0.9074, 0.849], ["O", 0.8447, 0.35, 0.7246], ["B", 0.5477, 0.1863, 0.8708], ["O", 0.6589, 0.2538, 0.7985], ["O", 0.0283, 0.0161, 0.961], ["O", 0.5627, 0.0806, 0.8565], ["O", 0.1494, 0.8197, 0.9614], ["O", 0.0842, 0.4689, 0.8327], ["Sc", 0.209, 0.1753, 0.9339], ["Sc", 0.4822, 0.8183, 0.9358], ["O", 0.3173, 0.6714, 0.9625], ["Sc", 0.2718, 0.1877, 0.8603], ["O", 0.6645, 0.3155, 0.9608], ["Sc", 0.6519, 0.1366, 0.7008], ["Sc", 0.8271, 0.0238, 0.8799], ["O", 0.0392, 0.0168, 0.6679], ["O", 0.1712, 0.8317, 0.6683], ["O", 0.4941, 0.4936, 0.6694], ["Sc", 0.652, 0.4131, 0.8218], ["Sc", 0.9541, 0.3806, 0.8695], ["O", 0.5712, 0.2103, 0.9024], ["Sc", 0.6954, 0.7242, 0.7022], ["B", 0.1682, 0.0704, 0.6835], ["O", 0.1716, 0.0173, 0.9017], ["Sc", 0.1822, 0.7105, 0.7014], ["O", 0.0103, 0.5017, 0.9627], ["Sc", 0.8386, 0.0303, 0.7555], ["Sc", 0.2882, 0.5485, 0.8158], ["O", 0.4433, 0.6562, 0.8471], ["Sc", 0.4543, 0.5113, 0.7595], ["Sc", 0.4704, 0.3049, 0.6963], ["O", 0.1656, 0.3174, 0.9613], ["O", 0.8385, 0.6969, 0.9613], ["Sc", 0.0341, 0.4008, 0.7579], ["O", 0.013, 0.7639, 0.8451], ["O", 0.5043, 0.6765, 0.9063], ["O", 0.8174, 0.6639, 0.6693], ["O", 0.7033, 0.5402, 0.7281], ["O", 0.2162, 0.3879, 0.7789], ["O", 0.6847, 0.9412, 0.7893], ["Sc", 0.0048, 0.6033, 0.816], ["O", 0.6538, 0.5242, 0.9041], ["O", 0.5005, 0.6619, 0.725], ["Sc", 0.8846, 0.7106, 0.757], ["O", 0.8405, 0.8298, 0.9025], ["O", 0.8267, 0.1772, 0.669], ["O", 0.3566, 0.1877, 0.9618], ["O", 0.5184, 0.9998, 0.9619], ["Sc", 0.1748, 0.199, 0.7458], ["Sc", 0.67, 0.6851, 0.932], ["O", 0.0, 0.6672, 0.7238], ["O", 0.1715, 0.3458, 0.6679], ["O", 0.6468, 0.8196, 0.9629], ["O", 0.5044, 0.273, 0.8552], ["O", 0.3257, 0.8124, 0.9043], ["O", 0.3568, 0.3663, 0.7245], ["O", 0.6533, 0.0064, 0.7337], ["O", 0.2848, 0.8034, 0.7447], ["O", 0.3216, 0.67, 0.6688], ["O", 0.3048, 0.1546, 0.6669], ["B", 0.3463, 0.9336, 0.8227], ["O", 0.0239, 0.7091, 0.9039], ["Sc", 0.6526, 0.7591, 0.8162], ["Sc", 0.473, 0.5181, 0.8739], ["Sc", 0.188, 0.8575, 0.8749], ["O", 0.1835, 0.0714, 0.7139], ["O", 0.1612, 0.5051, 0.7184], ["O", 0.6585, 0.5949, 0.845], ["Sc", 0.0009, 0.3295, 0.6929], ["Sc", 0.6781, 0.3565, 0.7581], ["Sc", 0.0119, 0.3399, 0.9388], ["O", 0.9042, 0.2258, 0.7855], ["O", 0.542, 0.218, 0.7256], ["O", 0.6374, 0.9663, 0.9066]]}, "structure_after_r2scan": {"lattice_angstrom": [[9.228, 5.328, 0.0], [-9.228, 5.328, 0.0], [0.0, 0.0, 43.495]], "sites_fractional": [["Si", 0.9991, 0.5019, 0.6301], ["Si", 0.1652, 0.8316, 0.631], ["Si", 0.0041, 0.002, 0.6301], ["Si", 0.1669, 0.3355, 0.6297], ["Si", 0.3314, 0.6696, 0.6308], ["Si", 0.327, 0.163, 0.6282], ["Si", 0.4992, 0.501, 0.6309], ["Si", 0.6654, 0.8333, 0.6316], ["Si", 0.4985, 0.0014, 0.6315], ["Si", 0.6647, 0.3325, 0.6309], ["Si", 0.8295, 0.6675, 0.6313], ["Si", 0.8292, 0.166, 0.6306], ["C", 0.165, 0.6663, 0.6156], ["C", 0.3312, 0.9989, 0.6159], ["C", 0.1654, 0.1691, 0.6146], ["C", 0.3338, 0.5025, 0.6163], ["C", 0.4992, 0.8349, 0.6167], ["C", 0.4973, 0.3322, 0.6168], ["C", 0.6644, 0.6664, 0.616], ["C", 0.8343, 0.0008, 0.6172], ["C", 0.6649, 0.1674, 0.6159], ["C", 0.8312, 0.5005, 0.6166], ["C", 0.9982, 0.8326, 0.6165], ["C", 0.9981, 0.3336, 0.6163], ["Si", 0.1664, 0.6666, 0.5724], ["Si", 0.333, 0.9993, 0.5724], ["Si", 0.1662, 0.1671, 0.5717], ["Si", 0.3338, 0.5008, 0.5725], ["Si", 0.4998, 0.8335, 0.5729], ["Si", 0.4997, 0.3331, 0.5725], ["Si", 0.6661, 0.6666, 0.5726], ["Si", 0.8335, 0.9999, 0.5729], ["Si", 0.6663, 0.1667, 0.5725], ["Si", 0.833, 0.5001, 0.5727], ["Si", 0.9994, 0.8328, 0.5727], ["Si", 0.9995, 0.3333, 0.5725], ["C", 0.1667, 0.5, 0.5578], ["C", 0.3333, 0.8333, 0.5578], ["C", 0.1667, 1.0, 0.5578], ["C", 0.3333, 0.3333, 0.5578], ["C", 0.5, 0.6667, 0.5578], ["C", 0.5, 0.1667, 0.5578], ["C", 0.6667, 0.5, 0.5578], ["C", 0.8333, 0.8333, 0.5578], ["C", 0.6667, 1.0, 0.5578], ["C", 0.8333, 0.3333, 0.5578], ["C", 0.0, 0.6667, 0.5578], ["C", 0.0, 0.1667, 0.5578], ["Si", 0.1667, 0.5, 0.5143], ["Si", 0.3333, 0.8333, 0.5143], ["Si", 0.1667, 1.0, 0.5143], ["Si", 0.3333, 0.3333, 0.5143], ["Si", 0.5, 0.6667, 0.5143], ["Si", 0.5, 0.1667, 0.5143], ["Si", 0.6667, 0.5, 0.5143], ["Si", 0.8333, 0.8333, 0.5143], ["Si", 0.6667, 1.0, 0.5143], ["Si", 0.8333, 0.3333, 0.5143], ["Si", 0.0, 0.6667, 0.5143], ["Si", 0.0, 0.1667, 0.5143], ["C", 0.1667, 0.6667, 0.4998], ["C", 0.3333, 0.0, 0.4998], ["C", 0.1667, 0.1667, 0.4998], ["C", 0.3333, 0.5, 0.4998], ["C", 0.5, 0.8333, 0.4998], ["C", 0.5, 0.3333, 0.4998], ["C", 0.6667, 0.6667, 0.4998], ["C", 0.8333, 0.0, 0.4998], ["C", 0.6667, 0.1667, 0.4998], ["C", 0.8333, 0.5, 0.4998], ["C", 0.0, 0.8333, 0.4998], ["C", 0.0, 0.3333, 0.4998], ["Si", 0.1667, 0.6667, 0.4564], ["Si", 0.3333, 0.0, 0.4564], ["Si", 0.1667, 0.1667, 0.4564], ["Si", 0.3333, 0.5, 0.4564], ["Si", 0.5, 0.8333, 0.4564], ["Si", 0.5, 0.3333, 0.4564], ["Si", 0.6667, 0.6667, 0.4564], ["Si", 0.8333, 0.0, 0.4564], ["Si", 0.6667, 0.1667, 0.4564], ["Si", 0.8333, 0.5, 0.4564], ["Si", 0.0, 0.8333, 0.4564], ["Si", 0.0, 0.3333, 0.4564], ["C", 1.0, 0.5, 0.442], ["C", 0.1667, 0.8333, 0.442], ["C", 0.0, 0.0, 0.442], ["C", 0.1667, 0.3333, 0.442], ["C", 0.3333, 0.6667, 0.442], ["C", 0.3333, 0.1667, 0.442], ["C", 0.5, 0.5, 0.442], ["C", 0.6667, 0.8333, 0.442], ["C", 0.5, 1.0, 0.442], ["C", 0.6667, 0.3333, 0.442], ["C", 0.8333, 0.6667, 0.442], ["C", 0.8333, 0.1667, 0.442], ["Si", 1.0, 0.5, 0.3985], ["Si", 0.1667, 0.8333, 0.3985], ["Si", 0.0, 0.0, 0.3985], ["Si", 0.1667, 0.3333, 0.3985], ["Si", 0.3333, 0.6667, 0.3985], ["Si", 0.3333, 0.1667, 0.3985], ["Si", 0.5, 0.5, 0.3985], ["Si", 0.6667, 0.8333, 0.3985], ["Si", 0.5, 1.0, 0.3985], ["Si", 0.6667, 0.3333, 0.3985], ["Si", 0.8333, 0.6667, 0.3985], ["Si", 0.8333, 0.1667, 0.3985], ["C", 0.1667, 0.6667, 0.384], ["C", 0.3333, 0.0, 0.384], ["C", 0.1667, 0.1667, 0.384], ["C", 0.3333, 0.5, 0.384], ["C", 0.5, 0.8333, 0.384], ["C", 0.5, 0.3333, 0.384], ["C", 0.6667, 0.6667, 0.384], ["C", 0.8333, 0.0, 0.384], ["C", 0.6667, 0.1667, 0.384], ["C", 0.8333, 0.5, 0.384], ["C", 0.0, 0.8333, 0.384], ["C", 0.0, 0.3333, 0.384], ["H", 0.1667, 0.6667, 0.3594], ["H", 0.3333, 0.0, 0.3594], ["H", 0.1667, 0.1667, 0.3594], ["H", 0.3333, 0.5, 0.3594], ["H", 0.5, 0.8333, 0.3594], ["H", 0.5, 0.3333, 0.3594], ["H", 0.6667, 0.6667, 0.3594], ["H", 0.8333, 0.0, 0.3594], ["H", 0.6667, 0.1667, 0.3594], ["H", 0.8333, 0.5, 0.3594], ["H", 0.0, 0.8333, 0.3594], ["H", 0.0, 0.3333, 0.3594], ["Si", 0.0006, 0.4997, 0.0005], ["Si", 0.1641, 0.8302, 0.9988], ["Si", 0.0046, 0.0016, 0.999], ["Si", 0.1691, 0.3303, 0.9995], ["Si", 0.3292, 0.6643, 0.0], ["Si", 0.3392, 0.1683, 0.9997], ["Si", 0.5054, 0.4993, 0.9988], ["Si", 0.6635, 0.8296, 0.0001], ["Si", 0.5026, 0.9983, 0.9995], ["Si", 0.6681, 0.3294, 0.9986], ["Si", 0.8344, 0.6706, 0.9988], ["Si", 0.8333, 0.1657, 0.001], ["C", 0.1654, 0.666, 0.0148], ["C", 0.334, 0.9982, 0.0127], ["C", 0.1704, 0.1663, 0.0141], ["C", 0.3356, 0.4988, 0.0127], ["C", 0.498, 0.8308, 0.0145], ["C", 0.5037, 0.3332, 0.0141], ["C", 0.6675, 0.666, 0.0144], ["C", 0.8345, 0.9981, 0.0132], ["C", 0.6669, 0.1651, 0.0147], ["C", 0.833, 0.5004, 0.0127], ["C", 0.0011, 0.8344, 0.014], ["C", 0.0026, 0.3328, 0.0143], ["Si", 0.1663, 0.6668, 0.0579], ["Si", 0.3333, 0.9994, 0.0572], ["Si", 0.1673, 0.1665, 0.0577], ["Si", 0.3339, 0.4997, 0.0572], ["Si", 0.4994, 0.8328, 0.0578], ["Si", 0.5009, 0.3334, 0.0576], ["Si", 0.6667, 0.6663, 0.0577], ["Si", 0.8336, 0.9992, 0.0574], ["Si", 0.6663, 0.1664, 0.0579], ["Si", 0.8328, 0.5001, 0.0572], ["Si", 0.0, 0.8335, 0.0575], ["Si", 0.0008, 0.3334, 0.0578], ["C", 0.1667, 0.5, 0.0722], ["C", 0.3333, 0.8333, 0.0722], ["C", 0.1667, 1.0, 0.0722], ["C", 0.3333, 0.3333, 0.0722], ["C", 0.5, 0.6667, 0.0722], ["C", 0.5, 0.1667, 0.0722], ["C", 0.6667, 0.5, 0.0722], ["C", 0.8333, 0.8333, 0.0722], ["C", 0.6667, 1.0, 0.0722], ["C", 0.8333, 0.3333, 0.0722], ["C", 0.0, 0.6667, 0.0722], ["C", 0.0, 0.1667, 0.0722], ["Si", 0.1667, 0.5, 0.1158], ["Si", 0.3333, 0.8333, 0.1158], ["Si", 0.1667, 1.0, 0.1158], ["Si", 0.3333, 0.3333, 0.1158], ["Si", 0.5, 0.6667, 0.1158], ["Si", 0.5, 0.1667, 0.1158], ["Si", 0.6667, 0.5, 0.1158], ["Si", 0.8333, 0.8333, 0.1158], ["Si", 0.6667, 1.0, 0.1158], ["Si", 0.8333, 0.3333, 0.1158], ["Si", 0.0, 0.6667, 0.1158], ["Si", 0.0, 0.1667, 0.1158], ["C", 0.1667, 0.6667, 0.1303], ["C", 0.3333, 0.0, 0.1303], ["C", 0.1667, 0.1667, 0.1303], ["C", 0.3333, 0.5, 0.1303], ["C", 0.5, 0.8333, 0.1303], ["C", 0.5, 0.3333, 0.1303], ["C", 0.6667, 0.6667, 0.1303], ["C", 0.8333, 0.0, 0.1303], ["C", 0.6667, 0.1667, 0.1303], ["C", 0.8333, 0.5, 0.1303], ["C", 0.0, 0.8333, 0.1303], ["C", 0.0, 0.3333, 0.1303], ["Si", 0.1667, 0.6667, 0.1737], ["Si", 0.3333, 0.0, 0.1737], ["Si", 0.1667, 0.1667, 0.1737], ["Si", 0.3333, 0.5, 0.1737], ["Si", 0.5, 0.8333, 0.1737], ["Si", 0.5, 0.3333, 0.1737], ["Si", 0.6667, 0.6667, 0.1737], ["Si", 0.8333, 0.0, 0.1737], ["Si", 0.6667, 0.1667, 0.1737], ["Si", 0.8333, 0.5, 0.1737], ["Si", 0.0, 0.8333, 0.1737], ["Si", 0.0, 0.3333, 0.1737], ["C", 1.0, 0.5, 0.188], ["C", 0.1667, 0.8333, 0.188], ["C", 0.0, 0.0, 0.188], ["C", 0.1667, 0.3333, 0.188], ["C", 0.3333, 0.6667, 0.188], ["C", 0.3333, 0.1667, 0.188], ["C", 0.5, 0.5, 0.188], ["C", 0.6667, 0.8333, 0.188], ["C", 0.5, 1.0, 0.188], ["C", 0.6667, 0.3333, 0.188], ["C", 0.8333, 0.6667, 0.188], ["C", 0.8333, 0.1667, 0.188], ["Si", 1.0, 0.5, 0.2316], ["Si", 0.1667, 0.8333, 0.2316], ["Si", 0.0, 0.0, 0.2316], ["Si", 0.1667, 0.3333, 0.2316], ["Si", 0.3333, 0.6667, 0.2316], ["Si", 0.3333, 0.1667, 0.2316], ["Si", 0.5, 0.5, 0.2316], ["Si", 0.6667, 0.8333, 0.2316], ["Si", 0.5, 1.0, 0.2316], ["Si", 0.6667, 0.3333, 0.2316], ["Si", 0.8333, 0.6667, 0.2316], ["Si", 0.8333, 0.1667, 0.2316], ["C", 0.1667, 0.6667, 0.2461], ["C", 0.3333, 0.0, 0.2461], ["C", 0.1667, 0.1667, 0.2461], ["C", 0.3333, 0.5, 0.2461], ["C", 0.5, 0.8333, 0.2461], ["C", 0.5, 0.3333, 0.2461], ["C", 0.6667, 0.6667, 0.2461], ["C", 0.8333, 0.0, 0.2461], ["C", 0.6667, 0.1667, 0.2461], ["C", 0.8333, 0.5, 0.2461], ["C", 0.0, 0.8333, 0.2461], ["C", 0.0, 0.3333, 0.2461], ["H", 0.1667, 0.6667, 0.2707], ["H", 0.3333, 0.0, 0.2707], ["H", 0.1667, 0.1667, 0.2707], ["H", 0.3333, 0.5, 0.2707], ["H", 0.5, 0.8333, 0.2707], ["H", 0.5, 0.3333, 0.2707], ["H", 0.6667, 0.6667, 0.2707], ["H", 0.8333, 0.0, 0.2707], ["H", 0.6667, 0.1667, 0.2707], ["H", 0.8333, 0.5, 0.2707], ["H", 0.0, 0.8333, 0.2707], ["H", 0.0, 0.3333, 0.2707], ["O", 0.8727, 0.2078, 0.9051], ["Sc", 0.9994, 0.845, 0.9323], ["Sc", 0.4794, 0.8256, 0.8698], ["O", 0.5049, 0.0139, 0.6686], ["Sc", 0.5318, 0.344, 0.9312], ["O", 0.0054, 0.2059, 0.7302], ["O", 0.5249, 0.4983, 0.9612], ["Sc", 0.0452, 0.9175, 0.812], ["O", 0.6691, 0.8289, 0.6685], ["O", 0.0542, 0.0718, 0.7819], ["O", 0.845, 0.5151, 0.785], ["O", 0.8245, 0.836, 0.735], ["B", 0.1801, 0.7327, 0.7675], ["Sc", 0.8373, 0.5115, 0.6965], ["Sc", 0.8293, 0.6389, 0.8742], ["O", 0.301, 0.802, 0.8423], ["O", 0.8754, 0.1749, 0.8461], ["Sc", 0.692, 0.0924, 0.8155], ["O", 0.2731, 0.0004, 0.8322], ["O", 0.9971, 0.5018, 0.6687], ["O", 0.0886, 0.4769, 0.9047], ["O", 0.8347, 0.1749, 0.9636], ["Sc", 0.4954, 0.8433, 0.7608], ["Sc", 0.1488, 0.6559, 0.9313], ["O", 0.0562, 0.065, 0.8446], ["O", 0.8376, 0.4654, 0.8523], ["O", 0.8401, 0.7809, 0.7979], ["Sc", 0.0507, 0.2186, 0.8156], ["O", 0.6593, 0.3335, 0.6694], ["O", 0.2789, 0.3525, 0.8409], ["O", 0.098, 0.7884, 0.7807], ["Sc", 0.6769, 0.1372, 0.9316], ["O", 0.4339, 0.9405, 0.7989], ["O", 0.1519, 0.602, 0.7816], ["O", 0.4642, 0.6582, 0.7873], ["Sc", 0.3375, 0.5188, 0.6954], ["O", 0.5535, 0.4219, 0.7831], ["O", 0.346, 0.3097, 0.9026], ["O", 0.6771, 0.896, 0.8485], ["O", 0.8424, 0.3419, 0.7243], ["B", 0.5451, 0.1789, 0.8709], ["O", 0.654, 0.2416, 0.7984], ["O", 0.0265, 0.0126, 0.9608], ["O", 0.5592, 0.0729, 0.8566], ["O", 0.1464, 0.8157, 0.9611], ["O", 0.0778, 0.4536, 0.832], ["Sc", 0.2047, 0.1708, 0.934], ["Sc", 0.4782, 0.8127, 0.936], ["O", 0.3141, 0.6665, 0.9623], ["Sc", 0.2679, 0.1771, 0.8602], ["O", 0.6627, 0.3116, 0.9607], ["Sc", 0.6485, 0.1268, 0.7001], ["Sc", 0.8183, 0.012, 0.8802], ["O", 0.0396, 0.0157, 0.6676], ["O", 0.1684, 0.8276, 0.6682], ["O", 0.4946, 0.4944, 0.6695], ["Sc", 0.6488, 0.4025, 0.8215], ["Sc", 0.9476, 0.3676, 0.8691], ["O", 0.5704, 0.2056, 0.9023], ["Sc", 0.6908, 0.716, 0.7011], ["B", 0.1678, 0.068, 0.6833], ["O", 0.1674, 0.0116, 0.9014], ["Sc", 0.1778, 0.7036, 0.7007], ["O", 0.0066, 0.4971, 0.9626], ["Sc", 0.8364, 0.0192, 0.7548], ["Sc", 0.2836, 0.5338, 0.8159], ["O", 0.4373, 0.6424, 0.8471], ["Sc", 0.4508, 0.5005, 0.7593], ["Sc", 0.4745, 0.3051, 0.696], ["O", 0.163, 0.3145, 0.961], ["O", 0.8358, 0.6929, 0.9611], ["Sc", 0.0291, 0.3907, 0.7577], ["O", 0.0093, 0.7537, 0.8449], ["O", 0.5018, 0.6717, 0.9058], ["O", 0.8155, 0.6584, 0.669], ["O", 0.6965, 0.5278, 0.7271], ["O", 0.2131, 0.3757, 0.7784], ["O", 0.6813, 0.9273, 0.7882], ["Sc", 0.0014, 0.5919, 0.8161], ["O", 0.6494, 0.5174, 0.9041], ["O", 0.4964, 0.6573, 0.7256], ["Sc", 0.8805, 0.6988, 0.7566], ["O", 0.8362, 0.8228, 0.9021], ["O", 0.8246, 0.174, 0.6686], ["O", 0.3532, 0.1841, 0.9615], ["O", 0.5158, 0.9952, 0.9617], ["Sc", 0.1727, 0.1912, 0.7457], ["Sc", 0.6667, 0.6791, 0.9323], ["O", 0.9956, 0.6573, 0.7235], ["O", 0.1694, 0.3422, 0.6676], ["O", 0.6439, 0.8153, 0.9626], ["O", 0.5007, 0.2646, 0.855], ["O", 0.3208, 0.804, 0.9042], ["O", 0.354, 0.3597, 0.7239], ["O", 0.6516, 0.9948, 0.7327], ["O", 0.282, 0.7906, 0.7446], ["O", 0.3195, 0.6648, 0.6687], ["O", 0.3053, 0.1542, 0.6671], ["B", 0.3451, 0.9233, 0.8228], ["O", 0.0199, 0.704, 0.9039], ["Sc", 0.6487, 0.7474, 0.8161], ["Sc", 0.4706, 0.5085, 0.8745], ["Sc", 0.1841, 0.8491, 0.875], ["O", 0.1799, 0.064, 0.7137], ["O", 0.157, 0.497, 0.7184], ["O", 0.6554, 0.5855, 0.8449], ["Sc", 0.9983, 0.3221, 0.6928], ["Sc", 0.6755, 0.3443, 0.7578], ["Sc", 0.0074, 0.3348, 0.939], ["O", 0.8987, 0.2133, 0.785], ["O", 0.5404, 0.2104, 0.7249], ["O", 0.632, 0.9593, 0.9063]]}, "definitions": "The barrier for holes is the channel's valence edge less the insulator's, and that for electrons is the insulator's conduction edge less the channel's. By our own rule, the glass's valence edge passes over one filled level for every 20 anions, which in oxides usually puts it 0.2 to 0.7 eV under the highest, and with nitrogen can put it further. Its conduction edge passes over up to as many empty levels that are spread over fewer than ten atoms.", "run_times": ["r²SCAN and HSE06 on the channel's crystal (8 atoms): 8 s on 16 vCPUs (Intel Xeon).", "melt, quench and vibrations of the glass with PET-MAD, 6 runs (105 atoms): 1,580 to 1,895 s each on 4 vCPUs (AMD EPYC).", "r²SCAN relaxation of the glass in the DFT code, 6 runs (105 atoms): 182 to 604 s each on 16 vCPUs (AMD EPYC, Intel Xeon).", "levels of the glass in the DFT code, once with HSE06 and twice with dielectric-dependent PBE0, 6 runs (105 atoms): 257 to 541 s each on 16 vCPUs (AMD EPYC, Intel Xeon).", "melt and quench of the insulator on the channel with PET-MAD, 10 runs (280 atoms): 697 to 3,211 s each on 16 vCPUs (AMD EPYC, Intel Xeon).", "r²SCAN relaxation of the stack in the DFT code, 10 runs (376 atoms): 186 to 417 s each on 16 vCPUs (Intel Xeon)."]}